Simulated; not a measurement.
{"material": "amorphous Ta₀.₉Zr₀.₁O₂.₄₅ on GaP", "family": "amorphous insulators on silicon, germanium and other cubic channels", "design": {"channel": "GaP", "host": "Ta", "guest": "Zr", "share": 0.1, "nitrogen": 0}, "what": "one cell of amorphous Ta₀.₉Zr₀.₁O₂.₄₅", "formula": "Ta26Zr3O71", "method": "Quenched from the melt with the learned potential PET-MAD, which also gave the vibrations, and relaxed with its cell in r²SCAN (our DFT code). The gap with vibrations is from one snapshot, so its difference from the gap at rest is noisy. A gap is at Γ. It passes over one filled level for every 20 anions, and up to as many empty ones that are spread over fewer than ten atoms. The optical permittivity is from r²SCAN in VASP.", "check_against_measurements": {"summary": "This method failed its check, against internal photoemission from one group on 12 channels and photoemission from seven groups on silicon. Between channels, a change in the insulator's conduction edge over the channel's valence edge was 0.68 eV off (root mean square), where 0.5 was allowed and predicting no change gives 0.70. A change of insulator was 0.69 eV off for electrons, against 0.64, and 0.87 for holes, against 0.92. Without silica, both were about twice as far off as predicting no change. Against internal photoemission, the conduction edges of insulators other than silica lay 0.5 eV too low on silicon, on average, and 0.5 eV too high on germanium. Barriers for holes were 0.7 eV too high on average, and Al₂O₃'s and HfO₂'s on silicon 0.9 to 2.3 eV too high. Nine of the alloy channels weren't compared, SiGe among them. The channel's gap, which the barrier for electrons subtracts, is unchecked, as are the density, the permittivity and the bonds.", "properties": {}}, "caveats": ["By our own rule, a cell is partly crystallised if its cations' strongest Bragg peak is over half a perfect crystal's. Glassy ones have 0.15 to 0.4 of it, and some lie between.", "The hybrid's gaps of these glasses can miss those of real films by about 2 eV either way. Silica's is 9.9 eV against a measured 8.9 (Afanas'ev and Stesmans, 2000)."], "quench_ps": 13.8, "partly_crystallised": false, "density_g_cm3": 6.605, "optical_permittivity_zz": 4.002, "gap_ev": {"r2scan": 3.973, "hse06": 5.025, "dielectric_dependent_pbe0": 5.79, "dielectric_dependent_pbe0_with_vibrations": 5.61}, "cations": {"Ta": {"anions_around": 5.5, "median_bond_angstrom": 1.936}, "Zr": {"anions_around": 6.333, "median_bond_angstrom": 2.117}}, "largest_force_left_ev_angstrom": 0.018, "structure_from_learned_potential": {"lattice_angstrom": [[11.51, 0.0, 0.0], [0.0, 11.51, 0.0], [0.0, 0.0, 11.51]], "sites_fractional": [["Ta", 0.77, 0.4723, 0.4571], ["Ta", 0.5669, 0.756, 0.1708], ["Ta", 0.9656, 0.473, 0.2435], ["Zr", 0.3244, 0.5837, 0.0668], ["Zr", 0.3189, 0.6734, 0.5821], ["O", 0.6428, 0.4382, 0.3336], ["O", 0.9726, 0.9587, 0.5265], ["Ta", 0.3282, 0.9227, 0.3154], ["O", 0.9687, 0.2613, 0.0169], ["O", 0.5964, 0.6711, 0.838], ["O", 0.2765, 0.9636, 0.1512], ["O", 0.6003, 0.393, 0.8378], ["O", 0.1728, 0.6894, 0.4815], ["Ta", 0.7224, 0.3299, 0.2162], ["O", 0.6757, 0.5998, 0.5123], ["O", 0.8307, 0.4297, 0.1316], ["O", 0.0941, 0.8932, 0.9477], ["O", 0.0906, 0.5501, 0.6835], ["O", 0.766, 0.5263, 0.7185], ["O", 0.618, 0.3789, 0.0969], ["O", 0.8219, 0.3733, 0.8933], ["O", 0.929, 0.913, 0.7556], ["Ta", 0.1484, 0.6729, 0.3232], ["O", 0.0002, 0.7028, 0.2609], ["Ta", 0.2901, 0.1755, 0.8178], ["O", 0.4664, 0.9794, 0.626], ["Ta", 0.9833, 0.1722, 0.1568], ["Ta", 0.6175, 0.6425, 0.6632], ["O", 0.93, 0.901, 0.3022], ["O", 0.4028, 0.0557, 0.3673], ["O", 0.8452, 0.371, 0.3419], ["O", 0.1612, 0.8587, 0.3119], ["O", 0.936, 0.6103, 0.8518], ["O", 0.7359, 0.994, 0.5967], ["O", 0.4877, 0.7231, 0.6214], ["Zr", 0.6014, 0.5043, 0.9797], ["Ta", 0.856, 0.8756, 0.6152], ["O", 0.8936, 0.2928, 0.7105], ["O", 0.8109, 0.8562, 0.9421], ["O", 0.5281, 0.4959, 0.6641], ["Ta", 0.6056, 0.0688, 0.6521], ["O", 0.378, 0.2368, 0.2374], ["O", 0.4516, 0.3537, 0.4246], ["O", 0.4244, 0.4892, 0.923], ["O", 0.9451, 0.7292, 0.6196], ["Ta", 0.1752, 0.4977, 0.8145], ["Ta", 0.6611, 0.8252, 0.8734], ["Ta", 0.4359, 0.4155, 0.7737], ["O", 0.43, 0.2487, 0.7463], ["O", 0.715, 0.3607, 0.5665], ["Ta", 0.2514, 0.9113, 0.9996], ["O", 0.3558, 0.8375, 0.4547], ["O", 0.668, 0.1976, 0.7343], ["Ta", 0.8465, 0.7576, 0.3153], ["O", 0.1557, 0.1727, 0.1161], ["O", 0.2675, 0.0903, 0.6766], ["O", 0.4609, 0.8587, 0.2366], ["O", 0.8216, 0.2, 0.1862], ["O", 0.4051, 0.4847, 0.2113], ["Ta", 0.31, 0.9564, 0.5878], ["Ta", 0.9721, 0.2525, 0.8555], ["O", 0.5885, 0.8367, 0.0177], ["O", 0.6153, 0.2098, 0.2812], ["O", 0.2647, 0.3571, 0.8069], ["O", 0.3092, 0.02, 0.8928], ["O", 0.5563, 0.6506, 0.2961], ["Ta", 0.9401, 0.9546, 0.9227], ["O", 0.2071, 0.0058, 0.4595], ["Ta", 0.2825, 0.2698, 0.1105], ["O", 0.6134, 0.9587, 0.7992], ["O", 0.1237, 0.1897, 0.8326], ["O", 0.0326, 0.1119, 0.3117], ["O", 0.0261, 0.3277, 0.2236], ["O", 0.3781, 0.5803, 0.4486], ["O", 0.9002, 0.1026, 0.8639], ["O", 0.2627, 0.8287, 0.668], ["O", 0.5605, 0.1529, 0.5163], ["O", 0.3248, 0.7734, 0.9989], ["O", 0.3165, 0.5427, 0.7116], ["Ta", 0.4797, 0.5075, 0.3458], ["Ta", 0.8937, 0.505, 0.9739], ["Ta", 0.9296, 0.5873, 0.6833], ["O", 0.265, 0.671, 0.2098], ["O", 0.7266, 0.7849, 0.2068], ["O", 0.9085, 0.4995, 0.5424], ["O", 0.3525, 0.2223, 0.9736], ["O", 0.8024, 0.7994, 0.4624], ["O", 0.0431, 0.4138, 0.8717], ["O", 0.1029, 0.5144, 0.3293], ["Ta", 0.053, 0.9731, 0.3856], ["Ta", 0.4853, 0.2051, 0.3719], ["O", 0.7302, 0.7754, 0.7005], ["Ta", 0.7386, 0.3491, 0.7313], ["O", 0.0045, 0.5394, 0.0929], ["O", 0.2415, 0.4223, 0.0789], ["O", 0.7549, 0.5882, 0.9943], ["O", 0.5078, 0.6312, 0.0744], ["O", 0.9543, 0.028, 0.0731], ["O", 0.8413, 0.5857, 0.3323], ["O", 0.2035, 0.5984, 0.9313]]}, "structure_after_r2scan": {"lattice_angstrom": [[11.685, -0.005, -0.14], [-0.005, 11.525, 0.048], [-0.14, 0.048, 11.417]], "sites_fractional": [["Ta", 0.7688, 0.4716, 0.4587], ["Ta", 0.5638, 0.7585, 0.1692], ["Ta", 0.964, 0.4721, 0.2499], ["Zr", 0.3242, 0.5851, 0.0663], ["Zr", 0.3252, 0.6769, 0.5798], ["O", 0.6441, 0.4382, 0.332], ["O", 0.974, 0.9521, 0.525], ["Ta", 0.328, 0.9232, 0.3152], ["O", 0.9656, 0.2632, 0.0165], ["O", 0.6014, 0.6676, 0.8379], ["O", 0.2736, 0.9671, 0.1513], ["O", 0.6002, 0.3951, 0.8375], ["O", 0.1765, 0.6882, 0.4827], ["Ta", 0.7213, 0.33, 0.2161], ["O", 0.6716, 0.5974, 0.5085], ["O", 0.8313, 0.4297, 0.1351], ["O", 0.0939, 0.8963, 0.9502], ["O", 0.087, 0.5522, 0.6857], ["O", 0.7646, 0.5259, 0.717], ["O", 0.6213, 0.3848, 0.0942], ["O", 0.8227, 0.3751, 0.8934], ["O", 0.9267, 0.9124, 0.7559], ["Ta", 0.1468, 0.6699, 0.3233], ["O", 0.9985, 0.6991, 0.2642], ["Ta", 0.2902, 0.1768, 0.8167], ["O", 0.4669, 0.9848, 0.6285], ["Ta", 0.98, 0.1749, 0.1594], ["Ta", 0.6197, 0.6425, 0.6607], ["O", 0.9323, 0.8958, 0.3001], ["O", 0.4014, 0.0559, 0.369], ["O", 0.8427, 0.3702, 0.3453], ["O", 0.1636, 0.8555, 0.3119], ["O", 0.932, 0.6084, 0.8548], ["O", 0.7372, 0.9933, 0.5949], ["O", 0.4926, 0.7268, 0.6204], ["Zr", 0.6008, 0.5117, 0.9757], ["Ta", 0.856, 0.8753, 0.6138], ["O", 0.8895, 0.2945, 0.7123], ["O", 0.8137, 0.8554, 0.9437], ["O", 0.5258, 0.4995, 0.663], ["Ta", 0.6095, 0.0675, 0.6513], ["O", 0.3744, 0.2379, 0.2387], ["O", 0.4578, 0.3532, 0.4244], ["O", 0.4247, 0.4878, 0.9204], ["O", 0.9401, 0.7267, 0.62], ["Ta", 0.1777, 0.4972, 0.8125], ["Ta", 0.6666, 0.8232, 0.8727], ["Ta", 0.4348, 0.4167, 0.7712], ["O", 0.4292, 0.2486, 0.7494], ["O", 0.7108, 0.3609, 0.5675], ["Ta", 0.2509, 0.9125, 0.9989], ["O", 0.3575, 0.8374, 0.4563], ["O", 0.6673, 0.197, 0.7352], ["Ta", 0.8445, 0.7565, 0.3134], ["O", 0.1503, 0.1771, 0.1191], ["O", 0.2662, 0.0905, 0.6754], ["O", 0.4569, 0.858, 0.2351], ["O", 0.8206, 0.201, 0.1876], ["O", 0.4082, 0.4852, 0.2106], ["Ta", 0.3128, 0.9583, 0.5884], ["Ta", 0.9773, 0.255, 0.854], ["O", 0.5908, 0.8344, 0.014], ["O", 0.6115, 0.2116, 0.2763], ["O", 0.2656, 0.3567, 0.8001], ["O", 0.3092, 0.0201, 0.8923], ["O", 0.5573, 0.6502, 0.2935], ["Ta", 0.9411, 0.9556, 0.9252], ["O", 0.2082, 0.0043, 0.4584], ["Ta", 0.2776, 0.2703, 0.1108], ["O", 0.6202, 0.9574, 0.798], ["O", 0.1258, 0.192, 0.8323], ["O", 0.0321, 0.1065, 0.3122], ["O", 0.0223, 0.3261, 0.2317], ["O", 0.3827, 0.5829, 0.4454], ["O", 0.9083, 0.1029, 0.8612], ["O", 0.2702, 0.8293, 0.6692], ["O", 0.565, 0.1502, 0.5127], ["O", 0.3246, 0.7753, 0.0033], ["O", 0.3159, 0.5433, 0.7083], ["Ta", 0.483, 0.5081, 0.3467], ["Ta", 0.8908, 0.5036, 0.9785], ["Ta", 0.9276, 0.5853, 0.6862], ["O", 0.2571, 0.6636, 0.2069], ["O", 0.7222, 0.7867, 0.2066], ["O", 0.907, 0.4961, 0.545], ["O", 0.347, 0.2205, 0.9764], ["O", 0.8002, 0.8001, 0.4585], ["O", 0.0481, 0.4135, 0.8706], ["O", 0.1019, 0.5118, 0.3362], ["Ta", 0.0547, 0.9673, 0.385], ["Ta", 0.4865, 0.2053, 0.3691], ["O", 0.7309, 0.7743, 0.6994], ["Ta", 0.736, 0.3492, 0.7337], ["O", 0.0047, 0.5351, 0.0978], ["O", 0.2417, 0.4235, 0.0752], ["O", 0.7561, 0.5889, 0.9987], ["O", 0.5058, 0.6332, 0.0717], ["O", 0.9517, 0.0306, 0.0749], ["O", 0.84, 0.5856, 0.3336], ["O", 0.2057, 0.6008, 0.9279]]}, "run_times": ["r²SCAN and HSE06 on the channel's crystal in our DFT code (8 atoms): 15 s on 16 vCPUs (AMD EPYC).", "melt, quench and vibrations of the glass with PET-MAD, 6 runs (100 atoms): 765 to 1,054 s each on 4 vCPUs (Intel Xeon).", "r²SCAN relaxation of the glass in our DFT code, 6 runs (100 atoms): 142 to 385 s each on 16 vCPUs (AMD EPYC, Intel Xeon).", "levels of the glass in our DFT code, once with HSE06 and twice with dielectric-dependent PBE0, 6 runs (100 atoms): 244 to 753 s each on 16 vCPUs (AMD EPYC, Intel Xeon).", "melt and quench of the insulator on the channel with PET-MAD, 10 runs (214 atoms): 816 to 1,119 s each on 16 vCPUs (AMD EPYC, Intel Xeon).", "r²SCAN relaxation of the stack in our DFT code, 10 runs (214 atoms): 151 to 403 s each on 16 vCPUs (AMD EPYC, Intel Xeon)."]}